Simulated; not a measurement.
{"formula": "LiAsSe2", "space_group": "Cc", "property": "point defect", "of": {"defect": "As on Li's site"}, "method": {"name": "HSE06 supercell at one k-point, with the atoms held where r²SCAN left them after a search in PBEsol, and corrected for its size", "program": "VASP 6.6.1, with our DFT code for the band gap and the permittivities, and pydefect 0.10.1 for the correction"}, "notes": ["Charges from +4 to +2 were calculated, in a supercell of 48 atoms whose images lie 10.7 Å apart. There, at one mean-value k-point, away from Γ, VASP relaxed ten defect structures with PBEsol, and then, with r²SCAN, the best at each charge that the defect held. A relaxation stops, often at its first step in the second functional, once it is predicted to gain under 4 meV more in the first or 8 meV in the second, and that gain is counted. One that runs out of steps may have up to 50 meV left. The size correction (after Kumagai and Oba) uses a static permittivity of 10.9 to 18.7 by axis.", "VASP then ran HSE06 on one of the defect's structures and on the perfect cell, with the atoms held. Those are the states that were stable in r²SCAN or might become so, and the hybrid hasn't tested any other charge. The valence-band top is the perfect cell's highest level, moved by r²SCAN's step from its k-point to the true top, and the gap of 1.3 eV is HSE06's by our DFT code.", "Only the nearest neighbours are listed, so longer bonds may be left out.", "A shallow level's depth isn't the hybrid's own, since the model takes its mass and permittivity from the study in r²SCAN."], "caution": "Some of these results are doubtful; see the notes after them.", "values": {"host_band_gap_eV": 1.28, "stable_charges": [2, 1, 0], "further_charges_may_be_stable": true, "transition_levels": [{"charges": "+2/+1", "above_valence_band_eV": 1.2, "below_conduction_band_eV": 0.09, "kind": "shallow donor"}, {"charges": "+1/0", "above_valence_band_eV": 1.26, "below_conduction_band_eV": 0.02, "kind": "shallow donor"}]}, "structure": {"cell": {"a": 12.48, "b": 5.612, "c": 5.637, "beta": 112.72}, "sites": [["Li", "4a", 0, 0.2323, 0], ["As", "4a", 0.2155, 0.283, 0.6711], ["Se", "4a", 0.0136, 0.2634, 0.5193], ["Se", "4a", 0.2574, 0.2869, 0.2768]], "relaxed_in": "r²SCAN", "starting_structure": "a measured one from the Crystallography Open Database"}, "ground_state": {"method": "r²SCAN", "program": "our DFT code", "energy_above_hull_meV_per_atom": 0, "magnetic_order": "none"}, "notes_on_the_results": {"notes": ["As the Fermi level rises through the gap, the defect's charge goes from +2 to +1, then 0. (+2/+1) is shallow: no supercell had that charge, and a hydrogen-like model with a calculated band mass of 0.36 free-electron masses binds it by roughly 0.087 eV. (+1/0) is shallow: no supercell had that charge, and a hydrogen-like model with a calculated band mass of 0.36 free-electron masses binds it by roughly 0.022 eV. No negative state was found to be stable in the gap.", "Counting from the valence-band top, the study from r²SCAN's energies, in the same gap, has (+2/+1) shallow, about 0.087 eV from the conduction-band bottom by a hydrogen-like model; (+1/0) shallow, about 0.022 eV from the conduction-band bottom by a hydrogen-like model.", "At a charge of +2, it has 6 Se at 2.61 to 2.84 Å, where Li had 6 Se at 2.79 to 3.00 Å.", "No run was made at a charge of +1 and 0, so a deeper state there isn't ruled out. No run was made at a negative charge, since the search stops where PBEsol shows no level of the defect's own for more electrons, so such a state isn't ruled out.", "The remaining notes are on the crystal's structure and ground state.", "Learned potentials relaxed some other structures of this formula and put them higher, and DFT didn't calculate them, so one may still be lower.", "At its size, the gap in r²SCAN is typically 20 to 40% too narrow, by our tests, and can be under half the real one."], "on_the_method": {"known_error": "This sort of defect wasn't checked systematically, but donors' levels deeper than 0.1 eV were 0.3 eV from measured ones on average, and anion vacancies' 0.5 eV."}}, "run_times": {"this_property": ["Our DFT code, r²SCAN single point (8 atoms, 48 k-points): 11 s on 4 vCPUs (AMD EPYC).", "Our DFT code, HSE06 single point with band energies (8 atoms, 100 k-points, bands at 3 k-points): 2.2 min on 16 vCPUs (AMD EPYC).", "Our DFT code, r²SCAN single point with band energies (8 atoms, 5×5×5 k-mesh, bands at 4 k-points): 14 s on 4 vCPUs (AMD EPYC).", "Our DFT code, r²SCAN DFPT Γ-point phonons, permittivity and Born charges with their ground state (8 atoms, 128 k-points, 432-point k-mesh for the density and further k-points of its own for the field's response): 2.6 min on 16 vCPUs (AMD EPYC).", "pydefect, finite-size charge corrections, 12 runs: 3 to 4 s each on 4 vCPUs (AMD EPYC), summing to 43 s.", "Its runs, timed or not, include those on the perfect crystal, and the semilocal search for the defect's structures."]}}